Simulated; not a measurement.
{"formula": "Ca2NiCu3Sb4", "space_group": "P-4m2", "property": "plasma frequency and Fermi velocity", "method": {"name": "r²SCAN", "program": "The DFT code and BoltzTraP2 26.3.1", "known_error": "In our tests on 28 metals, its plasma frequencies missed the measured ones by 13% in the median and were mostly too high, most of all in the magnets Fe and FeSn, at 1.7 and 2.6 times the measured."}, "notes": ["BoltzTraP2 interpolated the bands from 1560 irreducible k-points. The sums over the Fermi surface are at 300 K, without spin–orbit coupling. The plasma frequency is Drude's, unscreened. All electrons are taken to have one mean free path λ, which isn't calculated. Correlations that make electrons heavier are left out."], "structure": {"cell": {"a": 4.455, "c": 10.631}, "sites": [["Ca", "2g", 0, 0.5, 0.2275], ["Ni", "1a", 0, 0, 0], ["Cu", "1b", 0.5, 0.5, 0], ["Cu", "2g", 0, 0.5, 0.6374], ["Sb", "1c", 0.5, 0.5, 0.5], ["Sb", "1d", 0, 0, 0.5], ["Sb", "2g", 0, 0.5, 0.8744]], "relaxed_in": "r²SCAN", "starting_structure": "a calculated one from the Alexandria database"}, "values": {"plasma_frequency_eV": 4.13, "rms_fermi_velocity_1e5_m_per_s": 6.02, "resistivity_times_mean_free_path_1e-16_ohm_m2": 19.2, "lowest_plasma_frequency_eV": 3.25, "highest_plasma_frequency_eV": 4.51, "resistivity_times_mean_free_path_along_best_axis_1e-16_ohm_m2": 16.5, "resistivity_times_mean_free_path_along_worst_axis_1e-16_ohm_m2": 28.4}, "ground_state": {"method": "r²SCAN", "program": "dft", "energy_above_hull_meV_per_atom": 105, "magnetic_order": "none"}, "notes_on_the_results": {"notes": ["The plasma frequency is 4.51 eV in the ab plane and 3.25 along c, with a root mean square of 4.13. On their own k-mesh, these sums have 0.38 states per eV and atom at the Fermi level.", "The resistivity times λ is 16.5 × 10⁻¹⁶ Ω m² in the ab plane and 28.4 along c, with a harmonic mean of 19.2."]}, "run_times": {"this_property": ["r²SCAN single point with band energies (10 atoms, 200 k-points, bands at 50 k-points): 56 s on 4 vCPUs (Intel Xeon).", "r²SCAN single point with band energies, 9 runs (10 atoms, 200 k-points): from 22 s (bands at 252 k-points) to 86 s (bands at 320 k-points) on 16 vCPUs, summing to 6.4 min.", "BoltzTraP2, band interpolation and Boltzmann transport, 5 runs (10 atoms, 6 bands): from 6 s (50 irreducible k-points) to 28 s (1,560 irreducible k-points) on 4 vCPUs (AMD EPYC), summing to 58 s.", "Together these used 1.8 vCPU-hours."]}}